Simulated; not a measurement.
{"property": "core-level binding energies and their shifts (XPS)", "surface": "α-cristobalite SiO₂(101) with 4.9 single silanols per nm²", "species": "What this step leaves on the surface.", "step": "Hydrogen abstraction by a radical, on α-cristobalite SiO₂(101) with 4.9 single silanols per nm²: first HfCp(NMe₂)₃ binds at O–H and loses NMe₂ as HNMe₂; and in this step the radical H takes a hydrogen from the grafted group's NMe₂", "equation": "O–Hf(C₅H₅)(NMe₂)₂* + H → O–Hf(C₅H₅)(NMe₂)(NMeCH₂)* + H₂", "notation": "A star marks what is bound to the surface. The atoms before a grafted atom count the surface's hydrogens that its ligands have taken, and it may be bonded to more. Cp is cyclopentadienyl and NMe₂ is dimethylamido.", "molecules": ["HfCp(NMe₂)₃, (cyclopentadienyl)tris(dimethylamido)hafnium", "H, hydrogen atom"], "structure_from": "r²SCAN+rVV10 in our DFT code relaxed it, after a search with a learned potential. In that functional the step's energy is -0.69 eV, where a negative one is downhill. That doesn't show that the step occurs, and the product may have lower forms.", "series": ["Core levels after a step on α-cristobalite SiO₂(101) with 4.9 single silanols per nm²: first M(C₅H₅)(NMe₂)₃ binds at O–H and loses NMe₂ as HNMe₂; and in this step the radical H takes a hydrogen from the grafted group's NMe₂, changing the central atom M", "Core levels after a step on α-cristobalite SiO₂(101) with 4.9 single silanols per nm²: first a precursor of Hf binds at O–H and loses NMe₂ as HNMe₂; and in this step the radical H takes a hydrogen from the grafted group's NMe₂, changing the rest of the precursor", "Core levels after a step on α-cristobalite SiO₂(101) with 4.9 single silanols per nm²: first HfCp(NMe₂)₃ binds at O–H and loses NMe₂ as HNMe₂; and in this step the radical R takes a hydrogen from the grafted group's NMe₂, changing the radical R"], "slab": "The slab was cut from the bulk crystal, with two sheets of tetrahedra. Its lowest layers are held at the bulk's places, and their cut bonds are capped with H. Its top was annealed with the learned potential PET-MAD-S 1.6, and r²SCAN+rVV10 then chose among several forms. Here its cell has 64 O, 32 Si, 31 H, Hf, 9 C and 2 N in all, on 1.63 nm², which makes 0.61 of the added species per nm².", "definition": "A binding energy is the energy that takes one electron out of that atom's core shell, with the other electrons relaxed and the nuclei held, as in the main line of an X-ray photoelectron spectrum (XPS). It counts from the clean face's vacuum level, with the substrate's own lines held where they are on the clean face, as spectra are aligned in practice. A measured spectrum counts from the sample's Fermi level, and so lies several eV lower, so it's the distances between the lines here, the substrate's included, that compare with one. A shift is this line less the other, so that a positive one is a higher binding energy. Its initial-state part is the change in the depth of the shell's Kohn–Sham level without a hole, and its final-state part is the rest, which is negative where the hole is better screened. Satellites, multiplets and vibrations are left out.", "method": "Plane-wave PAW DFT in VASP 6.6.1, in r²SCAN, HSE06 and PBEsol, all on that one structure, with a cutoff of 450 eV, real-space projectors, Gaussian smearing of 0.05 eV, the Γ point, and the Coulomb kernel cut off across the vacuum. The PAW files are O, Si_GW, H, Hf_sv_GW, C and N_GW. Each energy is the difference of two self-consistent total energies, with and without the hole (ΔSCF). The hole is spherical and has no spin, and the rest of the core is frozen. The runs are spin-polarised, with the total moment held at 1 μB. The electron leaves the slab. Our own classical correction turns the thin slab, with a hole in every cell, into a thick solid with one hole. It treats the hole as a charge in a layered dielectric (after Komsa and Pasquarello, Phys. Rev. Lett. 110, 095505, 2013), whose permittivity is the slab's own answer to a field in r²SCAN. With a hole the bands' fillings are held, with few or no empty bands, so VASP's warnings of too few bands and of their order are expected. The energy is minimised until a step gains under 3 meV, or for at most 21 steps (twice, if those still gain over 30), in PBEsol from the ground state's orbitals, and then in each other functional from the last one's. That aims at the state which grows out of the ground state, though where the hole pulls an empty level down, electrons can drift into it. Charges are Bader's, from critic2, and count the hole's own. They're only a rough guide to a shift, since a hole makes its atom's basin swell, and the border between two atoms of one element moves easily. So a species' gain of Bader electrons overstates what the hole draws from the slab, most of all where its atom is bonded to the surface. A bond here is a distance within about 0.4 Å of the sum of two covalent radii.", "scale": "The calculation gives only differences, so each functional is made to match one measured line of each element, which no shift depends on: Hf 4f7/2 at 14.2 eV from the Fermi level in hafnium (as given by the X-Ray Data Booklet), with HSE06 made to match r²SCAN on HfCl4 gas instead; N 1s at 405.52 eV in NH3 gas (as given by Jana and Herbert, 2023); C 1s at 290.84 eV in CH4 gas (as given by Wang and Chong, 2025); O 1s at 539.9 eV in H2O gas (as given by Ozaki et al., 2016); Si 2p3/2 at 107.1 eV in SiH4 gas (our estimate from the 107.3 eV that Ozaki et al., 2016 give for Si 2p, which we take for the doublet's centre). ", "known_errors": "Our lab check was on OH, water and small molecules on oxides, half of them on TiO₂. r²SCAN missed 14 measured shifts between two lines of one element in one sample by 0.30 eV on average, or 11% of their mean size (HSE06 by 0.31 eV and PBEsol by 0.29 eV), and by 1.1 at most, and had the right sign in 14 of the 14 of 0.2 eV or more. It missed 4 distances between lines of unlike elements by 0.34 eV on average, or 0.16% (HSE06 by 0.26 eV and PBEsol by 0.53 eV), and by 0.5 at most. That met our own marks. It had no case like this one, with such a species on this sort of substrate, so these values' errors may be larger. A transition metal's own line in a compound is less sure: r²SCAN missed 6 measured shifts of Ti, Cr, Fe and Co between gases by 0.45 eV on average, or 18% (HSE06 by 0.30 eV). The scale of Hf is set in a metallic crystal, and carries over to other materials less well. On such scales r²SCAN's binding energies of gases were off from measurements by -0.1 to +0.1 eV for Sn, -1.2 to -0.3 eV for Ti, -1.1 to -0.3 eV for Cr, +0.3 to +0.4 eV for Fe and +0.2 to +0.9 eV for Co (at most 0.3%), and no other element was tested. A distance between such a line and another element's has that error too, and shifts between like compounds should be surer. On the molecules by which we chose the PAW files, r²SCAN's shifts differed on average from those of all-electron PySCF, whose whole core relaxes, by 0.04 eV for Hf (2%; 3 molecules; 0.25 eV in the final-state part alone), 0.04 eV for N (1%; 8 molecules; 0.02 eV in the final-state part alone), 0.05 eV for C (1%; 10 molecules; 0.03 eV in the final-state part alone), 0.03 eV for O (2%; 8 molecules; 0.05 eV in the final-state part alone) and 0.18 eV for Si (7%; 6 molecules; 0.11 eV in the final-state part alone). In tests on a few insulators and semiconductors, a line moved by 0.03 eV on average and 0.16 at most with the holes twice as far apart, at the same coverage (21 holes, in PBEsol); by 0.03 eV on average and 0.10 at most with a thicker slab (9 holes, in PBEsol); by 0.01 eV on average and 0.08 at most with a finer k-mesh (15 holes, in PBEsol); by 0.03 eV on average and 0.13 at most with a cutoff of 600 eV and exact projectors (9 holes, in r²SCAN). Between our thin slabs of one compound, the distance of the substrate's own lines from each other varies by up to about 0.4 eV (0.7 in SrTiO₃). No shift of a surface species from a free molecule was checked against measurements, and such a one also has the error of the face's vacuum level. The lines are for this coverage, and include the field of the species in the other cells. In three PBEsol tests outside metals, a quarter of the coverage moved a line by 0.14 to 0.37 eV, or 14 to 27% of the species' change to the vacuum level. A line also depends on its structure: bonds 0.02 Å shorter moved one molecule's Hf 4f by 0.22 eV.", "substrate": {"about": "Its own lines are of a hole on one atom near the clean slab's middle, which is only 4 Å under its outermost atoms, moved by their initial-state shifts to the mean of that element's atoms there.", "binding_energy_eV": {"Si 2p3/2": {"r²SCAN": 108.64, "HSE06": 108.69, "PBEsol": 108.4}, "O 1s": {"r²SCAN": 537.97, "HSE06": 537.95, "PBEsol": 537.94}}, "electronic_permittivity_in_the_slab's_middle_in_r²SCAN": 2.2, "change_of_the_vacuum_level_from_the_clean_face's_in_r²SCAN_eV": -0.55}, "lines": [{"line": "Hf 4f7/2", "atom": "Hf1", "which_is": "Hf in C9H16HfN2, bonded to 2 N and 5 C, and to O of the surface", "atoms_like_it_with_itself": 1, "bond_lengths_ang": {"N": [2.05, 2.1], "C": [2.47, 2.47, 2.49, 2.51, 2.52], "surface O": [1.97]}, "height_over_the_clean_face's_outermost_heavy_atom_ang": 1.7, "binding_energy_eV": {"r²SCAN": 21.18, "HSE06": 21.1, "PBEsol": 20.9}, "shifts": [{"from": "free HfCp(NMe2)3's Hf bonded to 3 N and 5 C", "eV": {"r²SCAN": 0.73, "HSE06": 0.71, "PBEsol": 0.73}, "initial-state_part_in_r²SCAN_eV": 1.34, "final-state_part_in_r²SCAN_eV": -0.61}], "in_r²SCAN": {"bader_charge_without_and_with_the_hole_e": [2.31, 2.25], "species'_gain_of_bader_electrons_with_the_hole": 0.18, "moment_without_and_with_the_hole_muB": [0.16, 0.45], "correction_for_the_hole's_images_already_included_eV": 2.27}}, {"line": "N 1s", "atom": "N2", "which_is": "N in C9H16HfN2, bonded to 2 C and Hf", "atoms_like_it_with_itself": 1, "bond_lengths_ang": {"C": [1.46, 1.46], "Hf": [2.1]}, "hydrogen_bonds": ["accepted from O, 1.65 Å from the H"], "height_over_the_clean_face's_outermost_heavy_atom_ang": 2.0, "binding_energy_eV": {"r²SCAN": 403.51, "HSE06": 403.57, "PBEsol": 403.68}, "shifts": [{"from": "free HfCp(NMe2)3's N bonded to 2 C and Hf (the mean of 3 such atoms, at 402.88 eV in r²SCAN, which lie from 402.71 to 402.98)", "eV": {"r²SCAN": 0.63, "HSE06": 0.7, "PBEsol": 0.6}, "initial-state_part_in_r²SCAN_eV": 1.14, "final-state_part_in_r²SCAN_eV": -0.51}], "in_r²SCAN": {"bader_charge_without_and_with_the_hole_e": [-1.3, -1.21], "species'_gain_of_bader_electrons_with_the_hole": 0.14, "correction_for_the_hole's_images_already_included_eV": 2.27}}, {"line": "N 1s", "atom": "N3", "which_is": "N in C9H16HfN2, bonded to 2 C and Hf", "atoms_like_it_with_itself": 1, "bond_lengths_ang": {"C": [1.36, 1.47], "Hf": [2.05]}, "height_over_the_clean_face's_outermost_heavy_atom_ang": 2.2, "binding_energy_eV": {"r²SCAN": 403.97, "HSE06": 404.0, "PBEsol": 404.24}, "shifts": [{"from": "free HfCp(NMe2)3's N bonded to 2 C and Hf (the mean of 3 such atoms, at 402.88 eV in r²SCAN, which lie from 402.71 to 402.98)", "eV": {"r²SCAN": 1.09, "HSE06": 1.13, "PBEsol": 1.16}, "initial-state_part_in_r²SCAN_eV": 1.77, "final-state_part_in_r²SCAN_eV": -0.68}], "in_r²SCAN": {"bader_charge_without_and_with_the_hole_e": [-1.35, -1.24], "species'_gain_of_bader_electrons_with_the_hole": 0.11, "correction_for_the_hole's_images_already_included_eV": 2.27}}, {"line": "C 1s", "atom": "C4", "which_is": "C in C9H16HfN2, bonded to 3 H and N", "atoms_like_it_with_itself": 3, "bond_lengths_ang": {"H": [1.09, 1.1, 1.1], "N": [1.46]}, "height_over_the_clean_face's_outermost_heavy_atom_ang": 3.1, "binding_energy_eV": {"r²SCAN": 291.11, "HSE06": 291.14, "PBEsol": 291.05}, "shifts": [{"from": "free HfCp(NMe2)3's C bonded to 3 H and N", "eV": {"r²SCAN": 0.36, "HSE06": 0.37, "PBEsol": 0.32}, "initial-state_part_in_r²SCAN_eV": 0.82, "final-state_part_in_r²SCAN_eV": -0.46}], "in_r²SCAN": {"bader_charge_without_and_with_the_hole_e": [0.35, -0.78], "species'_gain_of_bader_electrons_with_the_hole": 0.09, "range_of_the_like_atoms'_initial-state_shifts_from_this_one_eV": [-0.09, 0.21], "correction_for_the_hole's_images_already_included_eV": 2.33}}, {"line": "C 1s", "atom": "C5", "which_is": "C in C9H16HfN2, bonded to H, 2 C and Hf", "atoms_like_it_with_itself": 5, "bond_lengths_ang": {"H": [1.08], "C": [1.42, 1.42], "Hf": [2.49]}, "height_over_the_clean_face's_outermost_heavy_atom_ang": 2.7, "binding_energy_eV": {"r²SCAN": 290.15, "HSE06": 290.28, "PBEsol": 290.14}, "shifts": [{"from": "free HfCp(NMe2)3's C bonded to H, 2 C and Hf", "eV": {"r²SCAN": 0.22, "HSE06": 0.25, "PBEsol": 0.16}, "initial-state_part_in_r²SCAN_eV": 0.78, "final-state_part_in_r²SCAN_eV": -0.56}], "in_r²SCAN": {"bader_charge_without_and_with_the_hole_e": [-0.19, -1.29], "species'_gain_of_bader_electrons_with_the_hole": 0.09, "range_of_the_like_atoms'_initial-state_shifts_from_this_one_eV": [-0.03, 0.04], "correction_for_the_hole's_images_already_included_eV": 2.31}}, {"line": "C 1s", "atom": "C6", "which_is": "C in C9H16HfN2, bonded to 2 H and N", "atoms_like_it_with_itself": 1, "bond_lengths_ang": {"H": [1.08, 1.08], "N": [1.36]}, "height_over_the_clean_face's_outermost_heavy_atom_ang": 3.0, "doubt": "The atom has a moment, so its measured line is split by the hole's spin, and this is only about the mean of those parts.", "binding_energy_eV": {"r²SCAN": 290.04, "HSE06": 290.02, "PBEsol": 290.01}, "shifts": [{"from": "free HfCp(NMe2)3's C bonded to 3 H and N", "eV": {"r²SCAN": -0.71, "HSE06": -0.74, "PBEsol": -0.72}, "initial-state_part_in_r²SCAN_eV": 0.51, "final-state_part_in_r²SCAN_eV": -1.22}], "in_r²SCAN": {"bader_charge_without_and_with_the_hole_e": [0.44, -0.61], "species'_gain_of_bader_electrons_with_the_hole": 0.1, "moment_without_and_with_the_hole_muB": [0.36, 0.27], "correction_for_the_hole's_images_already_included_eV": 2.3}}, {"line": "O 1s", "atom": "O7", "which_is": "surface O bonded to Si, and to Hf of the species", "atoms_like_it_with_itself": 1, "bond_lengths_ang": {"Si": [1.6], "species Hf": [1.97]}, "height_over_the_clean_face's_outermost_heavy_atom_ang": -0.2, "binding_energy_eV": {"r²SCAN": 536.54, "HSE06": 536.51, "PBEsol": 536.58}, "shifts": [{"from": "the substrate's own line", "eV": {"r²SCAN": -1.43, "HSE06": -1.44, "PBEsol": -1.37}, "initial-state_part_in_r²SCAN_eV": -0.66, "final-state_part_in_r²SCAN_eV": -0.77}], "in_r²SCAN": {"bader_charge_without_and_with_the_hole_e": [-1.48, -0.84], "correction_for_the_hole's_images_already_included_eV": 2.14}}], "agreement_of_the_functionals": {"shifts_whose_sign_they_agree_on": 7, "shifts_whose_sign_they_disagree_on": 0, "their_mean_span": "0.06 eV, or 9% of the shifts' mean size"}, "clean_face's_top_atoms'_binding_energies_in_r²SCAN_eV": ["O bonded to H and Si, 0.3 Å deep: 538.52", "O bonded to 2 Si, 1.3 Å deep: 538.13", "O bonded to 2 Si, 1.9 Å deep: 538.04", "O bonded to 2 Si, 2.9 Å deep: 537.98"], "structure": {"about": "In Å, with z along the outward normal. The atoms with lines are numbered, and the rest of the species and the slab's nearest atoms follow.", "cell_ang": [[12.857, 0.0, 0.0], [-2.052, 12.692, 0.0], [0.0, 0.0, 23.0]], "atoms": ["Hf1 0.00 0.00 0.00", "N2 0.45 2.03 0.30", "N3 -1.98 -0.19 0.51", "C4 -0.22 2.81 1.34", "C5 0.34 -2.25 1.01", "C6 -2.81 -0.96 1.25", "O7 0.02 -0.14 -1.97", "C 1.49 -1.95 0.24", "C 2.15 -0.86 0.86", "C 1.42 -0.50 2.01", "C 0.30 -1.35 2.10", "H 1.81 -2.46 -0.66", "H 3.05 -0.38 0.50", "H 1.66 0.31 2.69", "H -0.47 -1.31 2.86", "H -0.39 -3.02 0.79", "C 1.84 2.45 0.18", "H -1.26 2.50 1.45", "H 0.27 2.69 2.32", "H -0.21 3.88 1.10", "H 2.38 2.35 1.13", "H 2.36 1.84 -0.56", "H 1.91 3.50 -0.13", "C -2.68 0.80 -0.33", "H -3.88 -0.84 1.17", "H -2.40 -1.74 1.87", "H -1.97 1.32 -0.98", "H -3.19 1.55 0.29", "H -3.42 0.31 -0.97", "Si -0.12 -0.73 -3.45", "H -0.10 2.85 -1.02", "H -2.54 3.31 -1.85", "O 3.66 0.13 -1.72", "H 3.59 -0.83 -1.78", "O 3.83 -3.13 -2.07", "O 0.46 0.34 -4.53", "O 0.73 -2.10 -3.57", "O -0.53 3.51 -1.67", "O -3.48 3.22 -2.10", "O -1.64 -1.13 -3.83", "O -4.15 -1.23 -3.04", "O -2.95 1.09 -3.63", "O 2.45 1.76 -3.46", "Si 3.79 0.90 -3.15", "Si -3.09 -0.48 -4.02", "H 4.73 -3.15 -1.71", "Si -3.74 2.50 -3.54", "O 1.27 5.10 -3.00", "Si 1.25 1.75 -4.56", "Si -0.02 4.12 -3.08"]}, "run_times": ["the ground state of a slab in VASP, in PBEsol and then r²SCAN and then HSE06, with its answer to a field (139 atoms): 2,367 s on 16 vCPUs (AMD EPYC).", "a core hole of a slab in VASP, in PBEsol and then r²SCAN and then HSE06, 7 runs (139 atoms): 1,738 to 2,569 s each on 16 vCPUs (AMD EPYC)."]}